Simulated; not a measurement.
{"formula": "Sc2Ru3Sn", "space_group": "Cmmm", "property": "Mössbauer parameters", "of": {"nucleus": "99Ru"}, "method": {"name": "r²SCAN", "program": "dft", "known_error": "In our tests its isomer shifts missed 11 measured ones by 0.06 mm/s on average, of a range of 1.9."}, "notes": ["The parameters are for atoms at rest. Velocities are for the γ ray of 89.4 keV. The coupling is eQVzz, for the excited level's tabulated quadrupole moment Q of +231 mb (Stone, IAEA, INDC(NDS)-0833, 2021). A site's number counts its element's sites in the structure's order.", "The isomer shift is against Ru metal, from the density at the nucleus by a straight line that is fitted to the measured shifts of 11 sites. Four of those are complex ions, which we calculated in salts of our own choice. We haven't compared this nucleus's calculated couplings with measured ones.", "Spin–orbit coupling is left out, which can move the gradients at and beside Sn. In our tests it moved some heavy elements' by next to nothing, and Bi's in Bi₂Se₃ by over half.", "Where the asymmetry is near 1, the signs and Vzz's axis say little."], "structure": {"cell": {"a": 4.457, "b": 13.52, "c": 3.238}, "sites": [["Sc", "4i", 0, 0.3346, 0], ["Ru", "2c", 0.5, 0, 0.5], ["Ru", "4j", 0, 0.1655, 0.5], ["Sn", "2a", 0, 0, 0]], "relaxed_in": "r²SCAN", "starting_structure": "a calculated one from the Alexandria database"}, "values": {"sites": {"Ru1": {"isomer_shift_mm_per_s": -0.52, "quadrupole_coupling_mm_per_s": -0.33, "Vzz_1e21_V_per_m2": -4.23, "asymmetry": 0.33, "Vzz_axis": "along a"}, "Ru2": {"isomer_shift_mm_per_s": -0.34, "quadrupole_coupling_mm_per_s": -0.18, "Vzz_1e21_V_per_m2": -2.26, "asymmetry": 0.89, "Vzz_axis": "along b"}}, "mean_isomer_shift_mm_per_s": -0.4}, "ground_state": {"method": "r²SCAN", "program": "dft", "energy_above_hull_meV_per_atom": 21, "magnetic_order": "none"}, "notes_on_the_results": {"notes": ["By Löwdin's projections, Ru1's d orbitals hold 7.65 electrons, and dxy + dx²−y² − (dxz + dyz)/2 − dz² is +0.05, with z along the axis of Vzz; Ru2's d orbitals hold 7.60 electrons, and dxy + dx²−y² − (dxz + dyz)/2 − dz² is +0.05, with z along the axis of Vzz. These counts move charge from anions to cations, so they compare only between sites with like neighbours, and to about 0.03 electron. A positive imbalance makes Vzz more positive, but uneven p orbitals, which aren't counted, often outweigh it.", "The remaining notes are on the crystal's structure and ground state.", "The crystal lies 21 meV per atom above another structure of this formula, one built by analogy with a form of PaSc₂Ru₃, in space group P-3m1."]}, "run_times": {"this_property": ["r²SCAN single point with electric field gradients (6 atoms, 3,888 k-points): 15 s on 16 vCPUs (AMD EPYC).", "r²SCAN single point with electric field gradients (6 atoms, 1,920 k-points): 34 s on 4 vCPUs (Intel Xeon).", "r²SCAN single point (6 atoms, 936 k-points): 31 s on 4 vCPUs (Intel Xeon).", "Together these used 8.3 vCPU-minutes."]}}